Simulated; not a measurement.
{"material": "amorphous B₇₄N₂₆ at 3.061 g/cm³", "family": "covalent amorphous films", "design": {"base": "B", "second": "N", "second_percent": 26, "third": null, "third_percent": 0, "fourth": null, "fourth_percent": 0, "packing": 102}, "nominal_atomic_percent": {"B": 74.0, "N": 26.0}, "method": "One cell of this glass, which learned potentials quenched from the melt and DFT then relaxed. One cell's values scatter about the glass's. Springs hindered gas molecules from forming while it was hot, and where there is Si they also hinder any O from bonding to C or H. The density is an input. So fast a quench leaves far more dangling bonds than a real film has, and the composition may really crystallise or unmix. VASP then calculated the cells in r²SCAN+rVV10 at one k-point, without spin. A cell counts as relaxed if no force is over 0.15 eV/Å. A learned potential proposes how the ions follow a strain or a field, and directions in which it slides are pinned. That can leave one cell's modulus a fifth too high. The moduli are Voigt's averages, an upper bound. Neighbours are counted within 0.4 Å of the sum of their covalent radii but not across four-membered rings, and their means are over the atoms other than hydrogen. The mean bond length averages each kind of bond's median, and leaves out bonds to hydrogen. The formation energy is from the elements' crystals and molecules, whose runs had their own cutoff and k-meshes, with no correction. The electrons' responses are plain r²SCAN's. The spectrum is of independent electrons on a finer mesh, with the empty bands raised by HSE06's shift. The index is at 633 nm, from ε∞ in a finite field, with that spectrum's dispersion. A defect's absorption can pull a cell's index below √ε∞.", "check_against_measurements": {"summary": "Against measurements on deposited films, at their measured densities, this method's mean error, and its root-mean-square error in a change, were: Young's modulus 15% high and 31% (9 cases, and 4 with no value); index 31% high and 76% (10 cases, and 7 with no value); dielectric constant κ 4% low and 23% (13 cases, and 1 with no value). Over amorphous materials of all sorts, they were 1% high and 2% for 50 bond lengths, and 1% high and 13% for 53 coordination numbers. The index did no better than predicting no change. No formation energy or thermal conductivity was compared.", "properties": {"Young's modulus": {"bar": "missed, with an error in a change of 31%, against a bar of 22% and 143% for predicting no change", "least_change_taken_as_resolved": "37%"}, "dielectric constant κ": {"bar": "missed, with an error in a change of 23%, against a bar of 15% and 40% for predicting no change", "least_change_taken_as_resolved": "27%"}, "mean bond length": {"bar": "missed, with an error in a change of 2.7% among films, against a bar of 2% and 22% for predicting no change", "least_change_taken_as_resolved": "4%"}, "mean coordination number": {"bar": "missed, with an error in a change of 13% (15% among films), against a bar of 10% and 69% for predicting no change", "least_change_taken_as_resolved": "17%"}}, "failed": {"refractive index": "an error in a change of 76%, against a bar of 3.5% and 18% for predicting no change"}}, "atoms_in_the_cell": {"B": 74, "N": 26}, "density_g_per_cm3": 3.061, "youngs_modulus_gpa": 612.731, "mean_coordination": 4.88, "mean_bond_length_angstrom": 1.662, "formation_energy_ev_per_atom": -0.285, "pressure_gpa": 16.07, "bulk_modulus_gpa": 330.713, "shear_modulus_gpa": 257.189, "hse06_gap_between_levels_at_gamma_ev": 1.035, "failures": ["It gave no response to a field. The electrons didn't reach self-consistency."], "structure_from_the_learned_potential": {"cubic_cell_side_angstrom": 8.579, "positions_angstrom": {"B": [[2.688, 3.756, 2.221], [1.95, 6.706, 5.449], [1.129, 3.004, 2.355], [7.469, 4.248, 0.736], [6.1, 2.576, 8.485], [7.14, 3.405, 4.191], [0.125, 4.348, 1.988], [4.79, 3.839, 4.624], [2.694, 6.878, 3.978], [5.316, 7.341, 2.818], [8.502, 2.702, 1.216], [8.141, 7.881, 7.858], [6.214, 4.801, 4.028], [6.577, 3.351, 6.144], [1.923, 2.926, 6.144], [7.054, 6.433, 1.364], [7.912, 8.366, 2.157], [5.814, 1.933, 2.255], [0.995, 2.163, 3.875], [7.133, 1.739, 1.117], [1.856, 5.313, 4.45], [5.097, 0.493, 7.57], [1.809, 8.311, 4.841], [0.132, 1.057, 5.77], [6.963, 7.356, 3.074], [2.955, 4.069, 8.391], [3.816, 1.93, 0.748], [1.87, 6.096, 7.649], [3.661, 1.144, 3.218], [3.838, 6.269, 0.633], [4.831, 8.351, 1.465], [7.458, 5.472, 7.016], [1.189, 7.667, 8.052], [7.572, 6.048, 3.984], [7.225, 0.148, 0.485], [1.231, 2.208, 8.524], [0.078, 3.752, 3.528], [4.232, 2.627, 6.863], [6.112, 6.908, 8.489], [3.212, 0.581, 5.632], [0.333, 5.966, 5.162], [5.308, 5.348, 5.44], [6.451, 7.599, 5.956], [5.527, 1.311, 5.072], [4.116, 6.994, 6.804], [2.961, 5.368, 2.94], [7.563, 1.446, 2.669], [4.626, 5.68, 2.125], [1.059, 8.076, 2.176], [0.568, 0.584, 7.327], [8.298, 3.589, 5.331], [7.326, 1.166, 6.624], [3.232, 3.727, 4.02], [2.518, 0.707, 7.491], [0.433, 5.396, 3.496], [4.436, 7.602, 4.285], [8.145, 1.798, 8.337], [6.468, 1.901, 3.808], [7.71, 7.484, 4.838], [8.496, 5.671, 0.942], [4.979, 4.055, 1.561], [2.002, 0.71, 3.274], [0.809, 4.727, 7.406], [0.307, 0.57, 3.371], [3.507, 4.848, 6.085], [2.195, 8.443, 0.898], [2.497, 2.391, 3.227], [5.249, 4.785, 7.772], [8.539, 7.45, 0.875], [5.712, 3.387, 3.181], [3.702, 7.009, 2.629], [6.233, 5.926, 2.761], [1.746, 5.267, 1.526], [1.494, 6.505, 2.723]], "N": [[7.115, 6.945, 7.239], [6.192, 4.764, 6.601], [4.528, 1.199, 1.953], [4.259, 0.572, 4.519], [5.096, 6.877, 5.539], [4.811, 1.901, 8.1], [2.46, 1.289, 0.336], [2.945, 1.869, 6.39], [0.708, 2.405, 5.378], [2.899, 6.202, 6.498], [1.642, 3.425, 7.682], [2.44, 4.134, 5.277], [3.458, 7.661, 1.224], [0.213, 8.549, 4.733], [3.975, 4.062, 7.303], [2.594, 5.462, 0.296], [8.178, 4.958, 8.251], [4.831, 6.24, 8.054], [3.767, 8.451, 7.03], [3.621, 3.403, 1.093], [5.968, 4.028, 0.41], [5.218, 2.731, 5.693], [7.147, 2.464, 7.346], [5.774, 8.345, 0.22], [6.077, 0.462, 6.338], [8.577, 4.866, 6.096]]}}, "structure_relaxed_by_dft": {"cubic_cell_side_angstrom": 8.579, "positions_angstrom": {"B": [[2.618, 3.707, 2.19], [1.976, 6.686, 5.402], [1.082, 2.84, 2.415], [7.334, 4.477, 0.795], [6.09, 2.596, 8.479], [7.168, 3.409, 4.276], [0.221, 4.258, 1.958], [4.795, 3.953, 4.658], [2.707, 6.901, 3.942], [5.342, 7.338, 2.779], [8.53, 2.59, 1.268], [8.155, 7.901, 7.839], [6.248, 4.783, 4.003], [6.554, 3.374, 6.146], [1.917, 2.918, 6.193], [7.063, 6.332, 1.316], [7.94, 8.345, 2.205], [5.808, 1.978, 2.29], [1.07, 2.157, 3.988], [7.058, 1.826, 1.073], [1.843, 5.27, 4.408], [5.082, 0.508, 7.552], [1.798, 8.287, 4.834], [0.118, 0.999, 5.837], [6.968, 7.308, 3.059], [2.947, 4.068, 8.392], [3.824, 1.935, 0.737], [1.861, 6.089, 7.675], [3.742, 1.176, 3.218], [3.868, 6.27, 0.65], [4.874, 8.345, 1.465], [7.469, 5.503, 7.028], [1.171, 7.63, 8.168], [7.554, 6.003, 3.986], [7.213, 0.239, 0.469], [1.231, 2.143, 8.502], [0.127, 3.706, 3.586], [4.233, 2.64, 6.851], [6.127, 6.926, 8.458], [3.22, 0.586, 5.621], [0.3, 5.944, 5.138], [5.476, 5.403, 5.415], [6.434, 7.622, 5.908], [5.537, 1.328, 5.052], [4.114, 6.996, 6.805], [2.974, 5.356, 2.9], [7.522, 1.416, 2.567], [4.562, 5.649, 2.114], [1.043, 8.024, 2.103], [0.698, 0.557, 7.392], [8.31, 3.559, 5.409], [7.25, 1.21, 6.515], [3.24, 3.817, 4.028], [2.526, 0.729, 7.493], [0.415, 5.343, 3.45], [4.453, 7.562, 4.254], [8.134, 1.802, 8.324], [6.523, 1.924, 3.808], [7.706, 7.455, 4.804], [0.038, 5.671, 0.943], [4.932, 4.064, 1.548], [1.97, 0.772, 3.384], [0.817, 4.744, 7.415], [0.25, 0.614, 3.401], [3.42, 4.838, 6.127], [2.242, 8.454, 0.918], [2.539, 2.385, 3.27], [5.232, 4.811, 7.766], [8.34, 7.446, 0.877], [5.723, 3.417, 3.189], [3.735, 7.03, 2.597], [6.202, 5.837, 2.696], [1.748, 5.301, 1.503], [1.494, 6.48, 2.706]], "N": [[7.118, 6.981, 7.197], [6.207, 4.788, 6.62], [4.549, 1.211, 1.951], [4.278, 0.562, 4.507], [5.095, 6.87, 5.532], [4.808, 1.918, 8.079], [2.497, 1.286, 0.349], [2.956, 1.874, 6.395], [0.709, 2.388, 5.461], [2.9, 6.197, 6.498], [1.634, 3.415, 7.704], [2.414, 4.128, 5.3], [3.482, 7.691, 1.207], [0.202, 8.526, 4.746], [3.967, 4.075, 7.292], [2.618, 5.462, 0.285], [8.157, 4.967, 8.267], [4.83, 6.265, 8.042], [3.761, 8.456, 7.015], [3.585, 3.39, 1.086], [5.915, 4.036, 0.391], [5.21, 2.763, 5.678], [7.148, 2.467, 7.314], [5.78, 8.373, 0.194], [6.035, 0.475, 6.319], [8.577, 4.855, 6.106]]}}, "run_times": ["melt and quenches on learned NEPs in LAMMPS, and an anneal on PET-MAD-S 1.6, 6 runs (100 atoms): 3,576 to 5,755 s each on 4 vCPUs (AMD EPYC, Intel Xeon).", "r²SCAN+rVV10 relaxation in VASP, 6 runs (100 atoms): 422 to 894 s each on 16 vCPUs (AMD EPYC).", "r²SCAN response to a field in VASP, 2 runs (100 atoms): 456 to 833 s each on 16 vCPUs (AMD EPYC, Intel Xeon).", "r²SCAN+rVV10 force constants in VASP, 2 runs (100 atoms): 329 to 568 s each on 16 vCPUs (AMD EPYC, Intel Xeon).", "r²SCAN+rVV10 elastic constants in VASP, 6 runs (100 atoms): 518 to 1,134 s each on 16 vCPUs (AMD EPYC, Intel Xeon).", "HSE06 levels in VASP, 4 runs (100 atoms): 51 to 63 s each on 16 vCPUs (AMD EPYC).", "r²SCAN optical spectrum in VASP, 4 runs (100 atoms): 129 to 245 s each on 16 vCPUs (AMD EPYC, Intel Xeon).", "r²SCAN response to a field in VASP, with no result, 2 runs: 976 to 2,942 s each on 16 vCPUs (AMD EPYC, Intel Xeon)."]}